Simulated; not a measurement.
{"formula": "Rb3ZnO3", "space_group": "C2/m", "property": "magnetic ground state among collinear orders", "method": {"name": "r²SCAN", "program": "dft", "known_error": "On oxides and halides that come out as metals without a U in our tests, it told rightly whether a magnet has a net moment or is an antiferromagnet in 25 of 44, and gave moments to 32 of 38 that have no magnetic order. Its competing phases and elements may have used any of our builds. Put on one zero, their energies agreed within 0.13 meV per atom in nine of ten, but about one magnetic run in fifty ended in another state."}, "notes": ["The moments are spins alone, and a site's is that within a sphere whose radius is about 0.4 of its atom's shortest bond.", "A label such as O1 counts that element's sites, in the structure's order.", "r²SCAN can give a metal moments that are too large, or that the real one lacks, and can choose the wrong order."], "caution": "Some of these results are doubtful; see the notes after them.", "structure": {"cell": {"a": 7.677, "b": 11.036, "c": 6.766, "beta": 101.53}, "sites": [["Rb", "4g", 0, 0.1783, 0], ["Rb", "4h", 0, 0.2558, 0.5], ["Rb", "4i", 0.3738, 0, 0.1575], ["Zn", "4i", 0.1654, 0, 0.636], ["O", "4i", 0.0913, 0, 0.3399], ["O", "8j", 0.2024, 0.3682, 0.2264]], "relaxed_in": "r²SCAN", "starting_structure": "a calculated one from the Alexandria database"}, "values": {"magnetic_order": "ferromagnetic", "kind_of_order_is_decided_in_this_method": false, "net_moment_μB_per_formula_unit": 1.0, "magnetisation_T": 0.083, "site_moments_μB": {"Zn": 0.1, "O1": 0.1, "O2": 0.36}, "spin_polarisation_at_fermi_level_percent": -100, "whole_band_gap_of_the_insulating_spin_eV": 3.01, "list_of_orders": [{"order": "parallel spins", "energy_meV_per_magnetic_atom": 0}, {"order": "spins opposed in all of the O2–O2 pairs at 3.90 Å, none at 4.20 Å and all at 4.47 Å", "energy_meV_per_magnetic_atom": 0.1}, {"order": "spins opposed in none of the O2–O2 pairs at 3.90 Å, all at 4.20 Å and all at 4.47 Å", "energy_meV_per_magnetic_atom": 0.4}, {"order": "spins opposed in all of the O2–O2 pairs at 3.90 Å, all at 4.20 Å and none at 4.47 Å", "energy_meV_per_magnetic_atom": 0.7}]}, "ground_state": {"method": "r²SCAN", "program": "dft", "energy_above_hull_meV_per_atom": 64}, "notes_on_the_results": {"notes": ["By their coarse meshes of k-points, the list's energies can be several meV off.", "The polarisation is averaged over about 0.1 eV, and is negative since it favours the minority spin.", "The magnetic order is undecided, since the lowest states are too close to rank with confidence. One of them has opposed spins and no net moment, and the values are for another.", "This is the lowest state found from 18 collinear starts. The list's distances and energies, per magnetic atom, are from rougher runs with fewer k-points, on the structure relaxed from parallel spins. With the full k-points, and relaxed only where that promised a gain, the best other state lies within 0.1 meV per magnetic atom of it. The list leaves out further states, from +1.9 up. The atoms that count as magnetic here are 2/3 of the O.", "It is a half-metal, with its gap in the majority spin. The crystal's carriers and moments are those of holes in its anions' p bands. A functional without exact exchange spreads such holes too far, and so can a hybrid on the same symmetric structure. A real crystal would probably trap them, on single anions or in bonds between two, and not be a magnetic metal."]}}